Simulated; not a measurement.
{"formula": "Ca2AgIn", "space_group": "P4/mmm", "property": "orbital make-up of the electronic states", "method": {"name": "r²SCAN, with Löwdin's projections of the states", "program": "our DFT code", "known_error": "In our tests on 61 crystals, our DFT code and VASP agreed within 0.05 eV on a centre and 1 point on a share nine times in ten, but another choice of orbitals often changes a share by 10 to 60% of itself, and typically moves a centre by 0.1 eV, or by 0.3 for an early metal's d and 0.7 for a metal's p."}, "notes": ["Our DFT code projects the states on free atoms' orbitals, made orthogonal by Löwdin's method, and our own script averages over energy, so counts and shares are approximate.", "A shell's centre is the mean energy of the middle 80% of its filled states, over all its element's atoms, and its marks are the means around their 10% and 90% points. Its count includes its share of the bonds, so a formally empty shell has one too.", "Energies are from the Fermi level, and states are counted down to −12 eV, or −17 for In 5s and In 5p. A shell may have gaps between its marks, so its centre is a mean and needn't be a level. Weight in a distant band can pull a mark far out, and the centre too.", "Densities of states are of both spins, and are converged to about 5%, except beside narrow peaks and in dips. Those at the Fermi level are averaged over about 0.1 eV, so beside a steep edge they take in its tail.", "The rest of the states lies in shells that aren't named, such as most elements' outer s, or in no orbital, as between the atoms. Most metals' empty p shells aren't projected on, so their neighbours' counts and shares take in part of that weight.", "The empty d shell of Ca is projected on for the shares, and not for the counts.", "The d shell of Ca is wide enough to take in part of the neighbours' states, so its weight at the Fermi level can be too high.", "These states are calculated without spin–orbit coupling, which would split In 5p."], "caution": "The crystal's structure or ground state is in some doubt; see the notes after the results.", "structure": {"cell": {"a": 5.377, "c": 3.702}, "sites": [["Ca", "2e", 0, 0.5, 0.5], ["Ag", "1a", 0, 0, 0], ["In", "1c", 0.5, 0.5, 0]], "relaxed_in": "r²SCAN", "starting_structure": "a calculated one from the Alexandria database"}, "values": {"filled_shells": {"Ag 4d": {"electrons_per_atom": 9.9, "centre_eV": -4.7, "lower_mark_eV": -4.9, "upper_mark_eV": -4.4}, "In 5s": {"electrons_per_atom": 1.6, "centre_eV": -5.2, "lower_mark_eV": -6.5, "upper_mark_eV": -2.3}, "In 5p": {"electrons_per_atom": 3.1, "centre_eV": -1.29, "lower_mark_eV": -3.7, "upper_mark_eV": -0.2}}, "states_at_the_fermi_level_per_eV_per_atom": 0.6, "mean_states_per_eV_per_atom_in_ranges_from_the_fermi_level": {"−1.5 to 0 eV": 0.54, "−0.3 to 0 eV": 0.66, "0 to 0.3 eV": 0.6, "0 to 1.5 eV": 0.45}, "shares_at_the_fermi_level_percent": {"Ca 3d": 40, "In 5p": 36, "Ag 4d": 2, "In 5s": 1, "the rest": 21}, "states_at_the_fermi_level_per_eV_per_atom_of_its_element": {"Ca 3d": 0.48, "Ag 4d": 0.052, "In 5s": 0.031, "In 5p": 0.87}}, "ground_state": {"method": "r²SCAN", "program": "our DFT code", "energy_above_hull_meV_per_atom": 33, "magnetic_order": "none"}, "notes_on_the_results": {"notes": ["Within 1.5 eV of the Fermi level the density of states, per eV and atom and averaged over about 0.1 eV, is highest (0.71) at −0.65 eV. It stays above half of that from −1.38 to +0.42 eV. Within 1.5 eV of the Fermi level it is lowest (0.30) at +0.75 eV.", "The remaining notes are on the crystal's structure and ground state.", "The crystal's relaxation began in space group Pmm2 with 4 atoms in the primitive cell, and ended within 0.03 Å of the higher symmetry of space group P4/mmm.", "Another structure of this formula, one from Alexandria in space group P2/m, lies 12 meV per atom below the crystal."]}, "run_times": {"this_property": ["Our DFT code, r²SCAN single point with density of states, 2 runs (4 atoms, 490 k-points, 2,592-point k-mesh for the density of states): 67 to 68 s each on 4 vCPUs (Intel Xeon).", "Of these, the runs added for the analysis of the shells (methods run: r²SCAN) used 4.5 vCPU-minutes.", "Of these, the runs added for the analysis of the Fermi level (methods run: r²SCAN) used 4.5 vCPU-minutes.", "A calculation may also rest on runs that weren't added for it."]}}